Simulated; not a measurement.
{"formula": "Y8NiAg2", "space_group": "C2/m", "property": "altermagnetism and spin splitting", "method": {"name": "r²SCAN", "program": "dft", "known_error": "Its classing of a given order agreed with a second analysis for all 137 antiferromagnets in our tests, so it is as sure as the calculated order and structure."}, "notes": ["The remaining notes are on the crystal's structure and ground state.", "r²SCAN can give a metal moments that are too large, or that the real one lacks, and can choose the wrong order."], "structure": {"cell": {"a": 17.567, "b": 5.224, "c": 6.8, "beta": 107.06}, "sites": [["Y", "4i", 0.0887, 0, 0.4349], ["Y", "4i", 0.1602, 0, 0.9705], ["Y", "4i", 0.2993, 0, 0.6857], ["Y", "4i", 0.4711, 0, 0.2098], ["Ni", "2a", 0, 0, 0], ["Ag", "4i", 0.3152, 0, 0.2771]], "relaxed_in": "r²SCAN", "starting_structure": "a calculated one from the Alexandria database"}, "values": {"is_altermagnet": false, "largest_spin_moment_within_a_sphere_μB": 0.55}, "ground_state": {"method": "r²SCAN", "program": "dft", "energy_above_hull_meV_per_atom": 54, "magnetic_order": "antiferromagnetic"}, "notes_on_the_results": {"notes": ["In the calculated order, spins are parallel out to 8.58 Å, and opposed in all of the Ni–Ni pairs at 9.16 Å and in all at 9.75 Å. The real crystal's pattern can be another.", "It isn't an altermagnet, since a translation takes one spin's atoms to the other's, which makes the two spins' bands the same at every k-point. None of the orders that were searched is one."]}}